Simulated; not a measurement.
{"series": "A molecule breaks one of a surface atom's bonds (the etchant: HF; the proton's relay: none; the surface: Ge(100)-(2×1), with one H on each dimer atom; the site: 1; the atom's end groups: (OH); the atom's bonds to the solid: 3; the kind of bond: one to the solid)", "what_changes": "the bond", "about": "These values are gathered from the members' own records, and the series may have further members that aren't given here. A pair of members is compared in the methods that have both. The methods disagree on it if two put it in opposite orders, each by more than any stated margin, and it's otherwise too close to tell if one is within that margin. Signs are counted likewise. A percentage is null where the mean size is within the margin. Agreement between methods doesn't show that they're right.", "quantities": [{"quantity": "the barrier from the lowest earlier minimum on the surface to the saddle, in eV", "methods_and_checks": ["Plane-wave PAW DFT on slabs in VASP 6.6.1, with no zero-point terms. A learned potential proposed the structures, r²SCAN+rVV10 converged them, and any other method is a single point on those. Where 17 saddles from the same search were set against experiments, mostly for small molecules on silicon and metals, r²SCAN+rVV10's energy from the gas was off by 0.38 eV on average (70% of their mean size), and too low in 16. Against seven measured activation energies of eliminations from silanes, halodisilanes and germanes in the gas, r²SCAN+rVV10 with zero-point terms was off by 0.18 eV on average (8%), and missed our mark on the changes between like reactions (0.28 eV off, or about 100% of their mean size). On those molecules ωB97M-V (7%) and CCSD(T) (5%) met our marks. The highest step of one atom's removal didn't predict the measured activation energies of eight whole etches of Si and SiO₂, and missed our mark. Three of those, all by halogens or their atoms, had a stage for which no path to a stable product was found, and the other five were off by 0.8 eV on average (about 80%). These checks, and any counts of repeated searches, are from calculations in our DFT code, another code. The quickest 26 of 28 steps that were searched afresh in both codes had the same sort of outcome, though in one a search found only a part of the path. Their r²SCAN+rVV10 barriers and other energies differed by a mean 0.018 eV (under 2%), and by at most 0.05 eV but for two reaction energies (0.13 and 0.28 eV), whose searches probably found different products. The other 2 weren't compared. RPBE has no dispersion term, so can put a state that dispersion binds, as it does a large adsorbed molecule, far too high. The methods' agreement is therefore also counted without it. A value “on a cluster” is a hybrid's on the slab, corrected to the named method on a cluster that is cut from it, and so isn't independent of that hybrid's."], "members": [{"member": "to *Ge (a back bond)", "r²SCAN+rVV10": 1.82, "HSE06-D3(BJ)": 1.98, "rev-vdW-DF2": 1.73, "RPBE": 1.78, "ωB97M-V on a cluster": 2.0}, {"member": "to *GeH (a dimer bond)", "r²SCAN+rVV10": 1.53, "HSE06-D3(BJ)": 1.6, "rev-vdW-DF2": 1.38, "RPBE": 1.42, "ωB97M-V on a cluster": 1.64}], "agreement": {"margin": 0.03, "all methods but RPBE and ωB97M-V on a cluster": {"on_each_member's_sign": {"agree": 2, "disagree": 0}, "on_each_pair's_order": {"agree": 1, "disagree": 0}}, "all methods": {"on_each_member's_sign": {"agree": 2, "disagree": 0}, "on_each_pair's_order": {"agree": 1, "disagree": 0}}, "HSE06-D3(BJ) against r²SCAN+rVV10": {"on_each_member's_sign": {"agree": 2, "disagree": 0}, "on_each_pair's_order": {"agree": 1, "disagree": 0}, "mean_difference": 0.115, "mean_absolute_difference_as_percent_of_the_mean_size": 6.9, "mean_absolute_difference_in_changes_between_members_as_percent_of_their_mean_size": 31.0}, "rev-vdW-DF2 against r²SCAN+rVV10": {"on_each_member's_sign": {"agree": 2, "disagree": 0}, "on_each_pair's_order": {"agree": 1, "disagree": 0}, "mean_difference": -0.12, "mean_absolute_difference_as_percent_of_the_mean_size": 7.2, "mean_absolute_difference_in_changes_between_members_as_percent_of_their_mean_size": 20.7}, "RPBE against r²SCAN+rVV10": {"on_each_member's_sign": {"agree": 2, "disagree": 0}, "on_each_pair's_order": {"agree": 1, "disagree": 0}, "mean_difference": -0.075, "mean_absolute_difference_as_percent_of_the_mean_size": 4.5, "mean_absolute_difference_in_changes_between_members_as_percent_of_their_mean_size": 24.1}, "ωB97M-V on a cluster against r²SCAN+rVV10": {"on_each_member's_sign": {"agree": 2, "disagree": 0}, "on_each_pair's_order": {"agree": 1, "disagree": 0}, "mean_difference": 0.145, "mean_absolute_difference_as_percent_of_the_mean_size": 8.7, "mean_absolute_difference_in_changes_between_members_as_percent_of_their_mean_size": 24.1}}}, {"quantity": "the largest rise on the whole way from the reactants to the products, any desorption included, in eV", "methods_and_checks": ["Plane-wave PAW DFT on slabs in VASP 6.6.1, with no zero-point terms. A learned potential proposed the structures, r²SCAN+rVV10 converged them, and any other method is a single point on those. Where 17 saddles from the same search were set against experiments, mostly for small molecules on silicon and metals, r²SCAN+rVV10's energy from the gas was off by 0.38 eV on average (70% of their mean size), and too low in 16. Against seven measured activation energies of eliminations from silanes, halodisilanes and germanes in the gas, r²SCAN+rVV10 with zero-point terms was off by 0.18 eV on average (8%), and missed our mark on the changes between like reactions (0.28 eV off, or about 100% of their mean size). On those molecules ωB97M-V (7%) and CCSD(T) (5%) met our marks. The highest step of one atom's removal didn't predict the measured activation energies of eight whole etches of Si and SiO₂, and missed our mark. Three of those, all by halogens or their atoms, had a stage for which no path to a stable product was found, and the other five were off by 0.8 eV on average (about 80%). These checks, and any counts of repeated searches, are from calculations in our DFT code, another code. The quickest 26 of 28 steps that were searched afresh in both codes had the same sort of outcome, though in one a search found only a part of the path. Their r²SCAN+rVV10 barriers and other energies differed by a mean 0.018 eV (under 2%), and by at most 0.05 eV but for two reaction energies (0.13 and 0.28 eV), whose searches probably found different products. The other 2 weren't compared. RPBE has no dispersion term, so can put a state that dispersion binds, as it does a large adsorbed molecule, far too high. The methods' agreement is therefore also counted without it. A value “on a cluster” is a hybrid's on the slab, corrected to the named method on a cluster that is cut from it, and so isn't independent of that hybrid's."], "members": [{"member": "to *Ge (a back bond)", "r²SCAN+rVV10": 1.82, "HSE06-D3(BJ)": 1.98, "rev-vdW-DF2": 1.73, "RPBE": 1.78, "ωB97M-V on a cluster": 2.0}, {"member": "to *GeH (a dimer bond)", "r²SCAN+rVV10": 1.53, "HSE06-D3(BJ)": 1.6, "rev-vdW-DF2": 1.38, "RPBE": 1.42, "ωB97M-V on a cluster": 1.64}], "agreement": {"margin": 0.03, "all methods but RPBE and ωB97M-V on a cluster": {"on_each_member's_sign": {"agree": 2, "disagree": 0}, "on_each_pair's_order": {"agree": 1, "disagree": 0}}, "all methods": {"on_each_member's_sign": {"agree": 2, "disagree": 0}, "on_each_pair's_order": {"agree": 1, "disagree": 0}}, "HSE06-D3(BJ) against r²SCAN+rVV10": {"on_each_member's_sign": {"agree": 2, "disagree": 0}, "on_each_pair's_order": {"agree": 1, "disagree": 0}, "mean_difference": 0.115, "mean_absolute_difference_as_percent_of_the_mean_size": 6.9, "mean_absolute_difference_in_changes_between_members_as_percent_of_their_mean_size": 31.0}, "rev-vdW-DF2 against r²SCAN+rVV10": {"on_each_member's_sign": {"agree": 2, "disagree": 0}, "on_each_pair's_order": {"agree": 1, "disagree": 0}, "mean_difference": -0.12, "mean_absolute_difference_as_percent_of_the_mean_size": 7.2, "mean_absolute_difference_in_changes_between_members_as_percent_of_their_mean_size": 20.7}, "RPBE against r²SCAN+rVV10": {"on_each_member's_sign": {"agree": 2, "disagree": 0}, "on_each_pair's_order": {"agree": 1, "disagree": 0}, "mean_difference": -0.075, "mean_absolute_difference_as_percent_of_the_mean_size": 4.5, "mean_absolute_difference_in_changes_between_members_as_percent_of_their_mean_size": 24.1}, "ωB97M-V on a cluster against r²SCAN+rVV10": {"on_each_member's_sign": {"agree": 2, "disagree": 0}, "on_each_pair's_order": {"agree": 1, "disagree": 0}, "mean_difference": 0.145, "mean_absolute_difference_as_percent_of_the_mean_size": 8.7, "mean_absolute_difference_in_changes_between_members_as_percent_of_their_mean_size": 24.1}}}, {"quantity": "the saddle's energy from the gas, in eV", "methods_and_checks": ["Plane-wave PAW DFT on slabs in VASP 6.6.1, with no zero-point terms. A learned potential proposed the structures, r²SCAN+rVV10 converged them, and any other method is a single point on those. Where 17 saddles from the same search were set against experiments, mostly for small molecules on silicon and metals, r²SCAN+rVV10's energy from the gas was off by 0.38 eV on average (70% of their mean size), and too low in 16. Against seven measured activation energies of eliminations from silanes, halodisilanes and germanes in the gas, r²SCAN+rVV10 with zero-point terms was off by 0.18 eV on average (8%), and missed our mark on the changes between like reactions (0.28 eV off, or about 100% of their mean size). On those molecules ωB97M-V (7%) and CCSD(T) (5%) met our marks. The highest step of one atom's removal didn't predict the measured activation energies of eight whole etches of Si and SiO₂, and missed our mark. Three of those, all by halogens or their atoms, had a stage for which no path to a stable product was found, and the other five were off by 0.8 eV on average (about 80%). These checks, and any counts of repeated searches, are from calculations in our DFT code, another code. The quickest 26 of 28 steps that were searched afresh in both codes had the same sort of outcome, though in one a search found only a part of the path. Their r²SCAN+rVV10 barriers and other energies differed by a mean 0.018 eV (under 2%), and by at most 0.05 eV but for two reaction energies (0.13 and 0.28 eV), whose searches probably found different products. The other 2 weren't compared. RPBE has no dispersion term, so can put a state that dispersion binds, as it does a large adsorbed molecule, far too high. The methods' agreement is therefore also counted without it. A value “on a cluster” is a hybrid's on the slab, corrected to the named method on a cluster that is cut from it, and so isn't independent of that hybrid's."], "members": [{"member": "to *Ge (a back bond)", "r²SCAN+rVV10": 1.14, "HSE06-D3(BJ)": 1.38, "rev-vdW-DF2": 1.09, "RPBE": 1.47, "ωB97M-V on a cluster": 1.41}, {"member": "to *GeH (a dimer bond)", "r²SCAN+rVV10": 0.86, "HSE06-D3(BJ)": 1.0, "rev-vdW-DF2": 0.74, "RPBE": 1.11, "ωB97M-V on a cluster": 1.04}], "agreement": {"margin": 0.03, "all methods but RPBE and ωB97M-V on a cluster": {"on_each_member's_sign": {"agree": 2, "disagree": 0}, "on_each_pair's_order": {"agree": 1, "disagree": 0}}, "all methods": {"on_each_member's_sign": {"agree": 2, "disagree": 0}, "on_each_pair's_order": {"agree": 1, "disagree": 0}}, "HSE06-D3(BJ) against r²SCAN+rVV10": {"on_each_member's_sign": {"agree": 2, "disagree": 0}, "on_each_pair's_order": {"agree": 1, "disagree": 0}, "mean_difference": 0.19, "mean_absolute_difference_as_percent_of_the_mean_size": 19.0, "mean_absolute_difference_in_changes_between_members_as_percent_of_their_mean_size": 35.7}, "rev-vdW-DF2 against r²SCAN+rVV10": {"on_each_member's_sign": {"agree": 2, "disagree": 0}, "on_each_pair's_order": {"agree": 1, "disagree": 0}, "mean_difference": -0.085, "mean_absolute_difference_as_percent_of_the_mean_size": 8.5, "mean_absolute_difference_in_changes_between_members_as_percent_of_their_mean_size": 25.0}, "RPBE against r²SCAN+rVV10": {"on_each_member's_sign": {"agree": 2, "disagree": 0}, "on_each_pair's_order": {"agree": 1, "disagree": 0}, "mean_difference": 0.29, "mean_absolute_difference_as_percent_of_the_mean_size": 29.0, "mean_absolute_difference_in_changes_between_members_as_percent_of_their_mean_size": 28.6}, "ωB97M-V on a cluster against r²SCAN+rVV10": {"on_each_member's_sign": {"agree": 2, "disagree": 0}, "on_each_pair's_order": {"agree": 1, "disagree": 0}, "mean_difference": 0.225, "mean_absolute_difference_as_percent_of_the_mean_size": 22.5, "mean_absolute_difference_in_changes_between_members_as_percent_of_their_mean_size": 32.1}}}, {"quantity": "the adsorption energy, in eV", "methods_and_checks": ["Plane-wave PAW DFT on slabs in VASP 6.6.1, with no zero-point terms. A learned potential proposed the structures, r²SCAN+rVV10 converged them, and any other method is a single point on those. Where 17 saddles from the same search were set against experiments, mostly for small molecules on silicon and metals, r²SCAN+rVV10's energy from the gas was off by 0.38 eV on average (70% of their mean size), and too low in 16. Against seven measured activation energies of eliminations from silanes, halodisilanes and germanes in the gas, r²SCAN+rVV10 with zero-point terms was off by 0.18 eV on average (8%), and missed our mark on the changes between like reactions (0.28 eV off, or about 100% of their mean size). On those molecules ωB97M-V (7%) and CCSD(T) (5%) met our marks. The highest step of one atom's removal didn't predict the measured activation energies of eight whole etches of Si and SiO₂, and missed our mark. Three of those, all by halogens or their atoms, had a stage for which no path to a stable product was found, and the other five were off by 0.8 eV on average (about 80%). These checks, and any counts of repeated searches, are from calculations in our DFT code, another code. The quickest 26 of 28 steps that were searched afresh in both codes had the same sort of outcome, though in one a search found only a part of the path. Their r²SCAN+rVV10 barriers and other energies differed by a mean 0.018 eV (under 2%), and by at most 0.05 eV but for two reaction energies (0.13 and 0.28 eV), whose searches probably found different products. The other 2 weren't compared. RPBE has no dispersion term, so can put a state that dispersion binds, as it does a large adsorbed molecule, far too high. The methods' agreement is therefore also counted without it. A value “on a cluster” is a hybrid's on the slab, corrected to the named method on a cluster that is cut from it, and so isn't independent of that hybrid's."], "members": [{"member": "to *Ge (a back bond)", "r²SCAN+rVV10": -0.68, "HSE06-D3(BJ)": -0.6, "rev-vdW-DF2": -0.63, "RPBE": -0.31, "ωB97M-V on a cluster": -0.6}, {"member": "to *GeH (a dimer bond)", "r²SCAN+rVV10": -0.68, "HSE06-D3(BJ)": -0.6, "rev-vdW-DF2": -0.64, "RPBE": -0.31, "ωB97M-V on a cluster": -0.6}], "agreement": {"margin": 0.03, "all methods but RPBE and ωB97M-V on a cluster": {"on_each_member's_sign": {"agree": 2, "disagree": 0}, "on_each_pair's_order": {"agree": 0, "disagree": 0, "too_close_to_tell": 1}}, "all methods": {"on_each_member's_sign": {"agree": 2, "disagree": 0}, "on_each_pair's_order": {"agree": 0, "disagree": 0, "too_close_to_tell": 1}}, "HSE06-D3(BJ) against r²SCAN+rVV10": {"on_each_member's_sign": {"agree": 2, "disagree": 0}, "on_each_pair's_order": {"agree": 0, "disagree": 0, "too_close_to_tell": 1}, "mean_difference": 0.08, "mean_absolute_difference_as_percent_of_the_mean_size": 11.8, "mean_absolute_difference_in_changes_between_members_as_percent_of_their_mean_size": null}, "rev-vdW-DF2 against r²SCAN+rVV10": {"on_each_member's_sign": {"agree": 2, "disagree": 0}, "on_each_pair's_order": {"agree": 0, "disagree": 0, "too_close_to_tell": 1}, "mean_difference": 0.045, "mean_absolute_difference_as_percent_of_the_mean_size": 6.6, "mean_absolute_difference_in_changes_between_members_as_percent_of_their_mean_size": null}, "RPBE against r²SCAN+rVV10": {"on_each_member's_sign": {"agree": 2, "disagree": 0}, "on_each_pair's_order": {"agree": 0, "disagree": 0, "too_close_to_tell": 1}, "mean_difference": 0.37, "mean_absolute_difference_as_percent_of_the_mean_size": 54.4, "mean_absolute_difference_in_changes_between_members_as_percent_of_their_mean_size": null}, "ωB97M-V on a cluster against r²SCAN+rVV10": {"on_each_member's_sign": {"agree": 2, "disagree": 0}, "on_each_pair's_order": {"agree": 0, "disagree": 0, "too_close_to_tell": 1}, "mean_difference": 0.08, "mean_absolute_difference_as_percent_of_the_mean_size": 11.8, "mean_absolute_difference_in_changes_between_members_as_percent_of_their_mean_size": null}}}, {"quantity": "the reaction energy, in eV", "methods_and_checks": ["Plane-wave PAW DFT on slabs in VASP 6.6.1, with no zero-point terms. A learned potential proposed the structures, r²SCAN+rVV10 converged them, and any other method is a single point on those. Where 17 saddles from the same search were set against experiments, mostly for small molecules on silicon and metals, r²SCAN+rVV10's energy from the gas was off by 0.38 eV on average (70% of their mean size), and too low in 16. Against seven measured activation energies of eliminations from silanes, halodisilanes and germanes in the gas, r²SCAN+rVV10 with zero-point terms was off by 0.18 eV on average (8%), and missed our mark on the changes between like reactions (0.28 eV off, or about 100% of their mean size). On those molecules ωB97M-V (7%) and CCSD(T) (5%) met our marks. The highest step of one atom's removal didn't predict the measured activation energies of eight whole etches of Si and SiO₂, and missed our mark. Three of those, all by halogens or their atoms, had a stage for which no path to a stable product was found, and the other five were off by 0.8 eV on average (about 80%). These checks, and any counts of repeated searches, are from calculations in our DFT code, another code. The quickest 26 of 28 steps that were searched afresh in both codes had the same sort of outcome, though in one a search found only a part of the path. Their r²SCAN+rVV10 barriers and other energies differed by a mean 0.018 eV (under 2%), and by at most 0.05 eV but for two reaction energies (0.13 and 0.28 eV), whose searches probably found different products. The other 2 weren't compared. RPBE has no dispersion term, so can put a state that dispersion binds, as it does a large adsorbed molecule, far too high. The methods' agreement is therefore also counted without it. A value “on a cluster” is a hybrid's on the slab, corrected to the named method on a cluster that is cut from it, and so isn't independent of that hybrid's."], "members": [{"member": "to *Ge (a back bond)", "note": "It's to the lowest product found. The path's own is +0.02 eV in r²SCAN+rVV10. ", "r²SCAN+rVV10": -0.07, "HSE06-D3(BJ)": 0.15, "rev-vdW-DF2": 0.02, "RPBE": 0.35}, {"member": "to *GeH (a dimer bond)", "r²SCAN+rVV10": -0.66, "HSE06-D3(BJ)": -0.5, "rev-vdW-DF2": -0.55, "RPBE": -0.15, "ωB97M-V on a cluster": -0.66}], "agreement": {"margin": 0.03, "all methods but RPBE and ωB97M-V on a cluster": {"on_each_member's_sign": {"agree": 1, "disagree": 1}, "on_each_pair's_order": {"agree": 1, "disagree": 0}}, "all methods": {"on_each_member's_sign": {"agree": 1, "disagree": 1}, "on_each_pair's_order": {"agree": 1, "disagree": 0}}, "HSE06-D3(BJ) against r²SCAN+rVV10": {"on_each_member's_sign": {"agree": 1, "disagree": 1}, "on_each_pair's_order": {"agree": 1, "disagree": 0}, "mean_difference": 0.19, "mean_absolute_difference_as_percent_of_the_mean_size": 52.1, "mean_absolute_difference_in_changes_between_members_as_percent_of_their_mean_size": 10.2}, "rev-vdW-DF2 against r²SCAN+rVV10": {"on_each_member's_sign": {"agree": 1, "disagree": 0, "too_close_to_tell": 1}, "on_each_pair's_order": {"agree": 1, "disagree": 0}, "mean_difference": 0.1, "mean_absolute_difference_as_percent_of_the_mean_size": 27.4, "mean_absolute_difference_in_changes_between_members_as_percent_of_their_mean_size": 3.4}, "RPBE against r²SCAN+rVV10": {"on_each_member's_sign": {"agree": 1, "disagree": 1}, "on_each_pair's_order": {"agree": 1, "disagree": 0}, "mean_difference": 0.465, "mean_absolute_difference_as_percent_of_the_mean_size": 127.4, "mean_absolute_difference_in_changes_between_members_as_percent_of_their_mean_size": 15.3}}}]}